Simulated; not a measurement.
{"formula": "Sc2O2S", "space_group": "P6_3/mmc", "property": "lattice thermal conductivity", "of": {"temperature_K": 600}, "method": {"name": "the phonons' Boltzmann equation with three-phonon, four-phonon and isotope scattering, and wave-like tunnelling between branches, on forces from r²SCAN", "program": "The DFT code, phono3py 4.13 and FourPhonon 1.3, with our own scripts for the force constants", "known_error": "In our test of r²SCAN near 300 K on 44 crystals that are bonded in three dimensions, it lay typically 13% above single crystals' measured values and 50% above polycrystals', and one in ten was off by a factor of 2."}, "notes": ["The conductivity is a mean over directions, for the perfect lattice as it is at 0 K, whether or not that survives to this temperature.", "The force constants were fitted to the forces in 68 randomly displaced supercells, with Born charges found by perturbation theory with r²SCAN.", "The strongest bonds set the cubic forces' share, which says little of a loosely held atom.", "The carriers' medians are weighted by the heat that each mode carries, and that of the free path needn't be the product of the other two. These medians follow whichever modes still carry the heat, so more scattering can raise them.", "Branches are counted from the lowest at each wavevector.", "The phonons' mesh has 1,125 wavevectors, and a listed mode's share of the heat is that of all its equivalent wavevectors together. The modes nearest Γ also stand for the longer waves that the mesh misses, so their shares, and those of the lowest frequencies, depend on the mesh.", "Tunnelling between branches is in the conductivity, and is left out of the shares of the heat and of the medians.", "The grains' walls are taken to scatter every phonon. The values by axis within one grain have the bulk crystal's tunnelling.", "Wavevectors q are in the reciprocal axes of the conventional cell.", "The remaining notes are on the crystal's structure and ground state.", "The gap in r²SCAN is typically 20 to 30% too narrow, by our tests."], "structure": {"cell": {"a": 3.528, "c": 12.543}, "sites": [["Sc", "4f", "1/3", "2/3", 0.1065], ["O", "4f", "1/3", "2/3", 0.5652], ["S", "2b", 0, 0, 0.25]], "relaxed_in": "r²SCAN", "starting_structure": "a measured one from the Crystallography Open Database"}, "values": {"conductivity_W_per_m_K": 7.0, "conductivity_by_axis_W_per_m_K": {"a": 7.8, "b": 7.8, "c": 5.5}, "isotopically_pure_conductivity_W_per_m_K": 7.1, "conductivity_in_100_nm_grains_W_per_m_K": 5.9, "conductivity_by_axis_within_one_100_nm_grain_W_per_m_K": {"a": 6.6, "b": 6.6, "c": 4.4}, "frequency_below_which_heat_is_carried_in_100_nm_grains_cm-1": {"50%": 157, "90%": 317}, "percent_of_heat_by_the_lowest_three_branches_in_100_nm_grains": 46, "lattice_thermal_diffusivity_mm2_per_s": 2.4, "isochoric_heat_capacity_MJ_per_m3_K": 2.88, "heat_carriers": {"median_free_path_nm": 7.9, "median_speed_km_per_s": 3.9, "median_lifetime_ps": 2.2, "percent_of_heat_capacity_that_carries_half_the_heat": 3.2}, "frequency_below_which_heat_is_carried_cm-1": {"50%": 137, "90%": 294}, "percent_of_heat_by_frequency_cm-1": {"0 to 50": 13, "50 to 100": 21, "100 to 150": 20, "150 to 200": 19, "200 to 250": 10, "250 to 300": 7, "300 to 350": 4, "350 to 400": 2, "over 400": 3}, "percent_of_heat_by_branch": {"1": 20, "2": 16, "3": 17, "4": 9, "5": 8, "6": 4, "7 to 30": 26}, "modes_that_carry_the_most_heat": [{"branch": 3, "at": "q = (1/15, 0, 0)", "equivalent_wavevectors": 6, "frequency_cm-1": 58, "speed_km_per_s": 7.9, "lifetime_ps": 12, "percent_of_heat": 3.6}, {"branch": 2, "at": "q = (1/15, 0, 1/5)", "equivalent_wavevectors": 12, "frequency_cm-1": 41, "speed_km_per_s": 4.5, "lifetime_ps": 21, "percent_of_heat": 3.2}, {"branch": 3, "at": "q = (0, 0, 1/5)", "equivalent_wavevectors": 2, "frequency_cm-1": 44, "speed_km_per_s": 8.2, "lifetime_ps": 34, "percent_of_heat": 2.7}, {"branch": 3, "at": "q = (1/15, 0, 1/5)", "equivalent_wavevectors": 12, "frequency_cm-1": 73, "speed_km_per_s": 7.9, "lifetime_ps": 5.2, "percent_of_heat": 2.6}, {"branch": 1, "at": "q = (1/15, 0, 0)", "equivalent_wavevectors": 6, "frequency_cm-1": 28, "speed_km_per_s": 3.9, "lifetime_ps": 32, "percent_of_heat": 2.4}, {"branch": 1, "at": "q = (1/15, 0, 1/5)", "equivalent_wavevectors": 12, "frequency_cm-1": 38, "speed_km_per_s": 4.2, "lifetime_ps": 15, "percent_of_heat": 2.1}, {"branch": 4, "at": "q = (1/15, 1/15, 1/5)", "equivalent_wavevectors": 12, "frequency_cm-1": 108, "speed_km_per_s": 7.5, "lifetime_ps": 3.6, "percent_of_heat": 1.3}, {"branch": 2, "at": "q = (1/15, 0, 0)", "equivalent_wavevectors": 6, "frequency_cm-1": 34, "speed_km_per_s": 4.6, "lifetime_ps": 12, "percent_of_heat": 1.2}], "heat_capacity_weighted_anharmonic_linewidth_percent_of_frequency": 2.5, "cubic_forces_at_classical_thermal_displacements_percent_of_harmonic": 20, "four_phonon_percent_of_heat_carrying_phonons_scattering": 9, "tunnelling_percent_of_conductivity": 6}, "ground_state": {"method": "r²SCAN", "program": "dft", "energy_above_hull_meV_per_atom": 0, "magnetic_order": "none"}, "notes_on_the_results": {"notes": ["The conductivity would be 11% higher without four-phonon scattering, and 3% lower in the relaxation-time approximation.", "Our own correction for the longest sound waves, which phono3py's mesh samples poorly, gives 8% of the conductivity.", "Tunnelling isn't calculated again for the mean values without four-phonon scattering, with one isotope of each element and in grains, but is held at 0.40 W/(m K).", "By the fitted force constants, the lowest optical mode at Γ is 99 cm⁻¹, moving the atoms mostly perpendicular to c, with 77% of its kinetic energy on Sc and 23% on O; and the lowest mode of the waves that double the cell, at A, is 61 cm⁻¹, moving the atoms mostly perpendicular to c, with 63% of its kinetic energy on Sc, 21% on O and 16% on S.", "A separate calculation of its harmonic spectrum, by frozen waves, found no imaginary mode at its own wavevectors."]}, "run_times": {"this_property": ["Drawing of randomly displaced supercells: 1 s on 4 vCPUs (Intel Xeon).", "r²SCAN single point, 70 runs: from 8 s (30 atoms, 4 k-points) to 27 s (40 atoms, 8 k-points) on 4 vCPUs (AMD EPYC), summing to 18 min.", "r²SCAN single point, 2 runs (50 atoms, 12 k-points): 13 to 15 s each on 16 vCPUs (AMD EPYC).", "r²SCAN DFPT permittivity and Born charges with their ground state (10 atoms, 98 k-points, further k-points of its own for the field's response): 33 s on 4 vCPUs (AMD EPYC).", "phono3py and FourPhonon, phonon Boltzmann transport with three-phonon scattering and randomly sampled four-phonon processes, after a fit of force constants to given forces (10 atoms, 1,125 three-phonon q-points): 3.7 min on 16 vCPUs (AMD EPYC).", "Together these used 2.4 vCPU-hours."]}}